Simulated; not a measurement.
{"formula": "TiGeTe6", "space_group": "C2/m", "property": "self-trapping of a carrier as a small polaron", "of": {"carrier": "electron"}, "method": {"name": "r²SCAN+rVV10 supercell at one k-point, searched from several distortions in PBEsol, with the carrier's self-interaction avoided by taking its energy from an orbital of the distorted, neutral cell and its forces from a run with a twentieth of it", "program": "VASP 6.6.1, with our DFT code for the permittivities", "known_error": "In 34 cases in oxides and halides, of which only three were free holes, it agreed with measurement on whether a carrier traps itself."}, "notes": ["A starting distortion around a single atom was calculated for Ti, and for no other element.", "Only a few of the crystal's bonds and sites were distorted, so a trap elsewhere isn't ruled out.", "The values leave out spin–orbit coupling."], "caution": "The crystal's structure or ground state is in some doubt; see the notes after the results.", "structure": {"cell": {"a": 14.289, "b": 3.916, "c": 17.631, "beta": 104.96}, "sites": [["Ti", "4i", 0.2357, 0, 0.2598], ["Ge", "4i", 0.2203, 0, 0.4066], ["Te", "4i", 0.0893, 0, 0.1163], ["Te", "4i", 0.1281, 0, 0.6545], ["Te", "4i", 0.1831, 0, 0.8202], ["Te", "4i", 0.3456, 0, 0.9812], ["Te", "4i", 0.3746, 0, 0.5361], ["Te", "4i", 0.4149, 0, 0.7459]], "relaxed_in": "r²SCAN+rVV10", "starting_structure": "a calculated one from the Materials Project"}, "values": {"trapping_energy_eV": 0.0}, "ground_state": {"method": "r²SCAN+rVV10", "program": "our DFT code", "energy_above_hull_meV_per_atom": 0, "magnetic_order": "none"}, "notes_on_the_results": {"notes": ["The supercell has 80 atoms, and its images lie 12.1 Å apart. In that cell, at one mean-value k-point, away from Γ, VASP relaxed three starting distortions with PBEsol, in which none bound the electron, and then the likeliest of them with r²SCAN+rVV10. In r²SCAN+rVV10, at that k-point, the undistorted cell's lowest empty orbital is 56% on Te, 36% on Ti and 8% on Ge, counting only what lies within spheres about the atoms, which would miss much of it if it is s-like.", "No self-trapped electron was found. From the likeliest starting structure it spread too far to count as localised in both functionals, even when the forces that it exerts on the atoms were artificially increased. So the trapping energy is given as 0. A large polaron, wider than the cell, isn't ruled out.", "The remaining notes are on the crystal's structure and ground state.", "In r²SCAN+rVV10, a gap as narrow as this crystal's is often half the real one, or less."]}, "run_times": {"this_property": ["Our DFT code, r²SCAN single point (16 atoms, 24 k-points): 12 s on 4 vCPUs (AMD EPYC).", "Our DFT code, r²SCAN single point (16 atoms, 90 k-points): 7 s on 16 vCPUs (AMD EPYC).", "Our DFT code, r²SCAN single point with band energies, 4 runs (16 atoms, 60 k-points): from 11 s (bands at 11 k-points) to 37 s (bands at 88 k-points) on 16 vCPUs (AMD EPYC), summing to 91 s.", "Our DFT code, r²SCAN DFPT permittivity and Born charges with their ground state (16 atoms, 24 k-points): 7.0 min on 16 vCPUs (AMD EPYC).", "Our DFT code, r²SCAN DFPT Γ-point phonons with their ground state (16 atoms, 24 k-points): 36 min on 16 vCPUs (AMD EPYC)."]}}